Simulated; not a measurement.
{"formula": "BaCuNiF7", "space_group": "C2", "property": "relaxed structure and formation energy", "method": {"name": "r²SCAN+U (U = 2.4 eV on Ni)", "program": "dft", "known_error": "On oxides and halides with a U in our tests, it missed measured formation enthalpies by 0.03 eV per atom and volumes by 1% on average. Its competing phases and elements may have used one too. Put on one zero, their energies agreed within 0.13 meV per atom in nine of ten, but about one magnetic run in fifty ended in another state."}, "notes": ["A learned potential took the relaxation's first steps, and DFT finished it. No distortion of lower symmetry was looked for, except any that an order of spins or orbitals brings, so the crystal may be unstable against one.", "The hull is built from a list of measured and predicted phases of these elements, in the same method. Most of those were relaxed by a learned potential and then loosely by DFT, which in a few left the potential's cell as it was.", "The energies of the metals with a U, and of O₂, F₂ and Cl₂, each have a shift that is fitted to measured formation enthalpies.", "In our tests on fluorides of Cr and Co, the method favoured the metal's higher valence by about 0.2 eV per metal atom, which bears on the energy above the hull.", "A label such as Ba1 counts that element's sites, in the structure's order.", "The formation energy is relative to bcc Ba, fcc Cu, Ni's fitted energy and F₂'s fitted energy.", "Our list of phases has no other structure of this formula, so none was compared.", "Its gap is called direct or indirect in the zone of the magnetic cell, which is twice as large as the crystal's primitive cell and folds its bands.", "r²SCAN+U can choose the wrong magnetic order, or give one to a crystal that really has none."], "caution": "Some of these results are doubtful; see the notes after them.", "structure": {"cell": {"a": 10.702, "b": 9.785, "c": 5.472, "beta": 117.38}, "sites": [["Ba", "2a", 0, 0, 0], ["Ba", "2b", 0, 0.3637, 0.5], ["Cu", "4c", 0.1863, 0.5707, 0.1291], ["Ni", "4c", 0.1894, 0.7933, 0.6322], ["F", "2a", 0, 0.4929, 0], ["F", "2b", 0, 0.8766, 0.5], ["F", "4c", 0.1243, 0.2244, 0.2594], ["F", "4c", 0.1261, 0.6337, 0.7671], ["F", "4c", 0.1312, 0.7286, 0.2496], ["F", "4c", 0.1352, 0.1375, 0.7649], ["F", "4c", 0.2443, 0.4722, 0.469], ["F", "4c", 0.2429, 0.4056, 0.0137]], "relaxed_in": "r²SCAN+U (U = 2.4 eV on Ni)", "before_relaxation": {"source": "a guess, made by putting other elements into another crystal's structure, and relaxing or resizing it with learned potentials", "space_group": "C2", "cell": {"a": 10.604, "b": 9.731, "c": 5.501, "beta": 117.69}, "sites": [["Ba", "2a", 0, 0, 0], ["Ba", "2b", 0, 0.3663, 0.5], ["Cu", "4c", 0.1873, 0.5723, 0.1318], ["Ni", "4c", 0.1886, 0.7934, 0.632], ["F", "2a", 0, 0.4925, 0], ["F", "2b", 0, 0.8762, 0.5], ["F", "4c", 0.1256, 0.2258, 0.2581], ["F", "4c", 0.1273, 0.6323, 0.7615], ["F", "4c", 0.13, 0.7317, 0.2537], ["F", "4c", 0.1313, 0.1388, 0.7594], ["F", "4c", 0.2475, 0.4685, 0.4742], ["F", "4c", 0.2475, 0.4021, 0.0204]]}}, "values": {"formation_energy_eV_per_atom": -2.683, "energy_above_hull_meV_per_atom": 0, "band_gap_eV": 0.87, "gap_is_direct": false, "least_direct_gap_eV": 0.9, "density_g_per_cm3": 5.12, "volume_Å3_per_atom": 12.72, "magnetic_order": "antiferromagnetic", "kind_of_order_is_decided_in_this_method": true, "net_moment_μB_per_formula_unit": 0.0, "dimensions_of_bonding": 3, "is_polar": true, "nearest_neighbours_Å": {"Cu–F": 1.84, "Ni–F": 1.92, "Ba–F": 2.62}, "neighbours": {"Ba1 and Ba2": "12 F at 2.62 to 3.02 Å [BaF₁₂ anticuboctahedron]", "Cu": "6 F at 1.84 to 1.94 Å [CuF₆ octahedron, angles 84 to 95°]", "Ni": "6 F at 1.92 to 2.06 Å [NiF₆ octahedron, angles 77 to 98°]", "F1": "2 Cu at 1.94 Å (134° apart) and 2 Ba at 3.01 Å", "F2": "2 Ni at 1.99 Å (132° apart) and 2 Ba at 2.99 Å", "F3": "1 Ni at 1.92 Å and 2 Ba at 2.62 and 2.64 Å", "F4 and F5": "1 Cu at 1.88 Å, 1 Ni at 1.98 to 1.99 Å (Cu–F–Ni 129 to 130°) and 1 Ba at 3.02 Å", "F6": "1 Cu at 1.84 Å and 2 Ba at 2.68 and 2.70 Å", "F7 and F8": "1 Cu at 1.93 Å, 1 Ni at 2.05 to 2.06 Å (Cu–F–Ni 99 to 100°) and 2 Ba at 2.85 to 2.95 Å"}, "shortest_distances_of_other_pairs_Å": {"Cu–Ni": 3.04, "Cu–Cu": 3.57, "Ni–Ni": 3.62, "Ba–Cu": 3.69, "Ba–Ni": 3.7}, "lowest_mixture_of_other_formulas": [{"formula": "Ba2Cu2NiF12", "space_group": "P-1", "share_of_atoms": 0.85, "formation_energy_eV_per_atom": -2.747, "structure_is_by_analogy": true}, {"formula": "NiF2", "space_group": "P4_2/mnm", "share_of_atoms": 0.15, "formation_energy_eV_per_atom": -2.309, "structure_is_from": "the Materials Project"}], "energy_above_that_mixture_meV_per_atom": -2}, "notes_on_the_results": {"notes": ["Through its 12 F, Ba1 shares faces with 2 Ni, edges with 4 Ba, 2 Cu and 2 Ni, and corners with 2 Ba, 4 Cu and 2 Ni. Through its 12 F, Ba2 shares faces with 2 Cu, edges with 4 Ba, 2 Cu and 2 Ni, and corners with 2 Ba, 2 Cu and 4 Ni. Through its 6 F, Cu shares a face with 1 Ba, edges with 2 Ba and 1 Ni, and corners with 3 Ba, 1 Cu (Cu–F–Cu 134°) and 2 Ni. Through its 6 F, Ni shares a face with 1 Ba, edges with 2 Ba and 1 Cu, and corners with 3 Ba, 2 Cu and 1 Ni (Ni–F–Ni 132°).", "The relaxed crystal is itself among the listed phases, one built by analogy with a form of BaCuFeF₇.", "Occupations of the d shells' natural orbitals, out of 1 for each spin, with U = 2.4 eV on Ni: Ni, majority 1.00 × 3, 0.98 × 2 and minority 1.00 × 3, 0.12, 0.09.", "The crystal has moments on Cu, which has no U, and in our tests on such compounds the gap in r²SCAN+U was typically a third of HSE06's."]}, "run_times": {"relaxation_and_ground_state": ["The learned potential PET-OMat, first guess at the structure, which DFT may not use (20 atoms): 12 s on 4 vCPUs (Intel Xeon).", "r²SCAN+U single point, 5 runs (20 atoms): from 20 s (45 k-points, light settings) to 41 s (45 k-points, spin-polarised, light settings) on 4 vCPUs (AMD EPYC), summing to 2.8 min.", "r²SCAN+U single point, 21 runs (spin-polarised): from 14 s (20 atoms, 60 k-points, light settings) to 83 s (40 atoms, 84 k-points) on 16 vCPUs (AMD EPYC), summing to 13 min.", "r²SCAN+U relaxation, 3 runs (spin-polarised): from 30 s (20 atoms, 75 k-points, 5 steps) to 2.1 min (40 atoms, 45 k-points, 5 steps) on 16 vCPUs (AMD EPYC), summing to 3.1 min.", "r²SCAN+U single point with band energies, 2 runs (40 atoms, 84 k-points, spin-polarised): 2.6 min (bands at 40 k-points) and 4.2 min (bands at 94 k-points) on 16 vCPUs (AMD EPYC).", "Together these used 6.3 vCPU-hours."]}}